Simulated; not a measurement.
{"formula": "BaMoO4", "space_group": "I4_1/a", "property": "the optical frequencies, with the atoms that move in each", "method": {"name": "lattice dynamics at Γ, starting from the crystal as relaxed in r²SCAN+D4", "program": "our DFT code", "run_in": "r²SCAN+D4", "as_run": ["Our DFT code calculated the vibrations at Γ from displacements in r²SCAN+D4, for the relaxed crystal."], "in_general": "The harmonic frequencies at the zone centre of the primitive cell are calculated in the ground state's own method and magnetic order, for a metal or an insulator. They leave out the longitudinal shift, anharmonicity and the rest of the zone, so they can't show that a crystal is stable. Against 15 or more crystals' measurements, r²SCAN's and HSE06's highest frequency was typically 2 or 3% off, more if soft. Our DFT code gives the force constants, or VASP the forces on displaced atoms, from which our own scripts take them. The scripts impose the crystal's symmetry and the acoustic sum rule, and find the modes."}, "notes": ["Our DFT code calculated the vibrations at Γ from displacements in r²SCAN+D4, for the relaxed crystal."], "values": {"lowest_optical_vibration_at_Γ_in_cm⁻¹": 77, "highest_vibration_at_Γ_without_the_longitudinal_shift_in_cm⁻¹": 910}, "structure": {"origin_choice": 2, "cell": {"a": 5.599, "c": 12.699}, "sites": [["Ba", "4a", 0, 0.25, 0.125], ["Mo", "4b", 0, 0.25, 0.625], ["O", "16f", 0.1222, 0.0177, 0.7028]], "relaxed_in": "r²SCAN+D4", "starting_structure": "a measured one from the Crystallography Open Database"}, "notes_on_the_results": {"notes": ["Optical vibrations at Γ in cm⁻¹, each with the element that has the largest share of its kinetic energy: 77 (53% Mo), 80 (×2, 66% Ba), 100 (×2, 68% O), 114 (×2, 39% Mo), 130 (53% Ba), 138 (75% Ba), 147 (×2, 50% O), 152 (100% O), 198 (×2, 82% O), 203 (100% O), 281 (86% O), 319 (×2, 83% O), 323 (100% O), 326 (100% O), 350 (92% O), 361 (×2, 89% O), 374 (97% O), 378 (100% O), 802 (×2, 78% O), 805 (81% O), 816 (×2, 78% O), 844 (78% O), 909 (100% O), 910 (100% O). In a polar crystal these are the transverse frequencies.", "Each element's frequency in cm⁻¹, if one of its atoms moved in every primitive cell, all in step, with the other atoms held, as a root mean square over sites and directions: Ba 103, Mo 407 and O 501. The root mean square of all the frequencies at Γ, with the three acoustic ones as zero, is 443 cm⁻¹."]}, "run_times": {"this_calculation": ["Our DFT code, r²SCAN+D4 finite-difference Γ-point phonons with their ground state (12 atoms, 4×4×4 k-mesh): 4.2 min on 16 vCPUs (Intel Xeon)."]}}